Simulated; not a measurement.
{"formula": "SiAsS", "space_group": "P-1", "property": "Seebeck coefficient against doping and temperature", "of": {"carriers": "holes"}, "method": {"name": "Boltzmann equation at a constant relaxation time, on r²SCAN's bands with spin–orbit coupling and without rVV10", "program": "The DFT code and BoltzTraP2 26.3.1", "known_error": "In our only tests with gaps over 1 eV in r²SCAN, on three oxides and TiCoSb, whose gaps reach 2.2 eV, it fell short of all 14 measured coefficients, typically by a third."}, "notes": ["BoltzTraP2 interpolated the bands from 637 k-points that symmetry leaves distinct, and misses further points near the edges by about 1 meV.", "Each mass is that of one parabolic band with as many holes and the same conductivity or Seebeck coefficient.", "The values without an axis are for grains of all orientations side by side. In so low a symmetry the axes are the conductivity's principal ones, which are found anew at each doping and temperature.", "While one sign of carrier conducts, the coefficient depends on how the relaxation time changes with energy, and not on its length. The second set of values has scattering in proportion to the density of states, which in doped crystals missed measurements by more, nearly always falling short, and sometimes had the wrong sign.", "The highest power factor is sought among the dopings of 10¹⁷ to 10²¹ per cm³ that give the coefficient the carriers' own sign, and leave the Fermi level within 0.5 eV of the gap.", "Doping only moves the Fermi level in the static crystal's bands, which is crude at 10²¹ per cm³. Phonon drag and polarons are left out, and whether the crystal can be so doped or so heated isn't calculated.", "The remaining notes are on the crystal's structure and ground state.", "The gap in r²SCAN+rVV10 is typically 20 to 30% too narrow, by our tests."], "structure": {"cell": {"a": 4.395, "b": 5.847, "c": 6.075, "alpha": 66.33, "beta": 78.28, "gamma": 89.91}, "sites": [["Si", "2i", 0.0006, 0.2602, 0.4987], ["As", "2i", 0.4016, 0.0789, 0.3075], ["S", "2i", 0.1311, 0.3933, 0.7529]], "relaxed_in": "r²SCAN+rVV10", "starting_structure": "a calculated one from the Alexandria database"}, "values": {"net_doping_per_cm3": [1e+18, 1e+19, 1e+20, 1e+21], "seebeck_coefficient_microvolt_per_K": {"300 K": [550, 353, 166, 42], "600 K": [634, 436, 242, 80], "900 K": [681, 484, 288, 109]}, "seebeck_coefficient_with_scattering_by_density_of_states_microvolt_per_K": {"300 K": [510, 314, 135, 29], "600 K": [597, 399, 208, 56], "900 K": [644, 446, 252, 80]}, "seebeck_coefficient_by_axis_microvolt_per_K": {"best conducting": {"300 K": [540, 343, 156, 45], "600 K": [620, 422, 228, 86], "900 K": [670, 472, 279, 118]}, "second": {"300 K": [559, 362, 174, 37], "600 K": [646, 448, 252, 71], "900 K": [690, 492, 293, 97]}, "third": {"300 K": [568, 371, 182, 48], "600 K": [654, 456, 260, 83], "900 K": [695, 498, 300, 108]}}, "conductivity_over_relaxation_time_1e18_per_ohm_m_s": {"300 K": [0.023, 0.23, 2.3, 23], "600 K": [0.023, 0.23, 2.3, 23], "900 K": [0.023, 0.23, 2.3, 23]}, "conductivity_over_relaxation_time_by_axis_1e18_per_ohm_m_s": {"best conducting": {"300 K": [0.037, 0.37, 3.6, 32], "600 K": [0.034, 0.34, 3.3, 32], "900 K": [0.032, 0.32, 3.2, 32]}, "second": {"300 K": [0.023, 0.23, 2.4, 26], "600 K": [0.025, 0.26, 2.6, 26], "900 K": [0.027, 0.27, 2.7, 25]}, "third": {"300 K": [0.0081, 0.082, 0.87, 12], "600 K": [0.0096, 0.096, 0.99, 12], "900 K": [0.01, 0.1, 1.1, 11]}}, "undoped_seebeck_coefficient_microvolt_per_K": {"900 K": -209}, "undoped_seebeck_coefficient_with_scattering_by_density_of_states_microvolt_per_K": {"900 K": -179}, "undoped_seebeck_coefficient_by_axis_microvolt_per_K": {"best conducting": {"900 K": -359}, "second": {"900 K": -6}, "third": {"900 K": -159}}, "undoped_conductivity_over_relaxation_time_1e18_per_ohm_m_s": {"900 K": 0.00085}, "undoped_conductivity_over_relaxation_time_by_axis_1e18_per_ohm_m_s": {"best conducting": {"900 K": 0.0012}, "second": {"900 K": 0.00073}, "third": {"900 K": 0.00061}}, "undoped_carriers_of_each_sign_per_cm3": {"900 K": 1.5e+16}, "fermi_level_below_the_valence_band_top_eV": {"300 K": [-0.1, -0.04, 0.04, 0.24], "600 K": [-0.25, -0.13, 0.0, 0.24], "900 K": [-0.43, -0.25, -0.06, 0.22]}, "conductivity_mass_in_electron_masses": {"300 K": [1.2, 1.2, 1.2, 1.2], "600 K": [1.2, 1.2, 1.2, 1.2], "900 K": [1.2, 1.2, 1.2, 1.2]}, "seebeck_mass_in_electron_masses": {"300 K": [1.6, 1.5, 1.5, 1.4], "600 K": [1.5, 1.5, 1.5, 1.4], "900 K": [1.4, 1.4, 1.4, 1.3]}, "highest_power_factor_over_relaxation_time_1e10_W_per_m_K2_s": {"300 K": 6.4, "600 K": 17, "900 K": 29}, "doping_at_that_power_factor_per_cm3": {"300 K": 1e+20, "600 K": 4e+20, "900 K": 6e+20}, "seebeck_coefficient_at_that_power_factor_microvolt_per_K": {"300 K": 138, "600 K": 139, "900 K": 147}, "gap_of_these_bands_eV": 1.51}, "ground_state": {"method": "r²SCAN+rVV10", "program": "dft", "energy_above_hull_meV_per_atom": 67, "magnetic_order": "none"}, "notes_on_the_results": {"notes": ["The bands have a gap of 1.51 eV, against a gap of 1.51 eV without spin–orbit coupling.", "Within 0.3 eV of their top, the valence bands have maxima at the zone-boundary point k = (0.5, 0, 0.5) (one valley). Here k is in the reciprocal axes of the conventional cell. Valleys with a barrier of under 15 meV between them count as one.", "The undoped values hang on the gap, and the coefficient above all on the assumption that electrons and holes have the same relaxation time. At 900 K they hold only for a perfect crystal, since a real one's defects can outnumber so few carriers. At 300 and 600 K the gap is too wide for the sums to give them."]}, "run_times": {"this_property": ["r²SCAN single point, 2 runs (6 atoms): 6 s (80 k-points) and 15 s (300 k-points) on 4 vCPUs (Intel Xeon).", "r²SCAN single point with band energies (6 atoms, 80 k-points, bands at 246 k-points): 7 s on 16 vCPUs (AMD EPYC).", "r²SCAN single point with band energies, 2 runs (6 atoms, 80 k-points): 7 s (bands at 38 k-points) and 10 s (bands at 15 k-points) on 4 vCPUs.", "r²SCAN+SOC single point with band energies, 3 runs (6 atoms, 80 k-points): from 9 s (bands at 214 k-points) to 16 s (bands at 151 k-points) on 16 vCPUs (AMD EPYC), summing to 40 s.", "BoltzTraP2, band interpolation and Boltzmann transport (6 atoms, 4 bands, 637 irreducible k-points): 10 s on 4 vCPUs (AMD EPYC).", "BoltzTraP2, band interpolation and search for valleys (6 atoms, 4 bands, 637 irreducible k-points): 10 s on 4 vCPUs (AMD EPYC).", "Together these used 16 vCPU-minutes."]}}